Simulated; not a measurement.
{"formula": "MnCoP", "space_group": "Pnma", "property": "magnetic moments under pressure", "method": {"name": "r²SCAN, from cells of slightly less and more volume with the shape and atoms relaxed, at 0 K", "program": "dft", "known_error": "In our tests of r²SCAN on three strongly magnetic metals, the net moment's fall with pressure was within 12% of the measured one in two of them, but three times too small in YFe₂, and in 29 crystals whose d ln m/d ln V was 1 or more, another meta-GGA found no magnetic order in half, and typically differed by a factor of two in the rest."}, "notes": ["r²SCAN can give V, Cr or Mn moments that are too large, or that the real metal lacks, and may then make it far too soft. In one test, on ten metals in which a third or more of the atoms were of those elements and had at least 1 μB, three bulk moduli were 24 to 43% below the measured ones, and the rest within 18%.", "The remaining notes are on the crystal's structure and ground state.", "r²SCAN can give a metal moments that are too large, or that the real one lacks, and can choose the wrong order.", "r²SCAN's large moments on Mn made several metals' volumes over 5% too large in our tests."], "structure": {"cell": {"a": 5.926, "b": 3.45, "c": 6.631}, "sites": [["Mn", "4c", 0.0263, 0.25, 0.1683], ["Co", "4c", 0.1413, 0.25, 0.5659], ["P", "4c", 0.269, 0.25, 0.8748]], "relaxed_in": "r²SCAN", "starting_structure": "a measured one from the Crystallography Open Database"}, "values": {"log_moment_slope_with_log_volume": 0.91, "hydrostatic_bulk_modulus_GPa": 170}, "ground_state": {"method": "r²SCAN", "program": "dft", "energy_above_hull_meV_per_atom": 0, "magnetic_order": "ferromagnetic"}, "notes_on_the_results": {"notes": ["With 2% less and more volume (steps of 0.02 in ln V), and the shape and atoms relaxed, in the same magnetic order, the pressure changes by +3.64 and −3.18 GPa, which is a bulk modulus of 170 GPa. Each 1% of volume changes a by 0.38%, b by 0.37% and c by 0.25%.", "The integral of the spin density's size, which is 1.25 μB per atom, changes by −1.64% when squeezed and by +1.99% when stretched, so d ln m/d ln V is 0.91. The net moment changes by −0.014 and +0.012 μB per formula unit."]}, "run_times": {"this_property": ["r²SCAN relaxation in a fixed cell, 6 runs (12 atoms, 660 k-points, spin-polarised): from 26 s (2 steps) to 36 s (4 steps) on 16 vCPUs (AMD EPYC), summing to 3.1 min."]}}